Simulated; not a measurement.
{"formula": "La8SnBi3Te4", "space_group": "R-3m", "property": "optical response and colour of a metal", "method": {"name": "r²SCAN+rVV10", "program": "dft", "known_error": "In our tests on 21 metals, its reflectance near 633 nm missed the measured one by 4 percentage points in the median, but by 19 to 28 in copper, TiN and AuAl₂, and in an earlier test by 38 in VN."}, "notes": ["The spectrum is that of independent particles, without local fields or spin–orbit coupling. The free electrons' damping isn't calculated, but taken as 0.1 eV. The transitions between bands are smeared by 0.1 eV, and their lifetimes, which would smooth peaks and dips, are left out.", "A reflectance is a flat surface's at normal incidence, and the colour is that of its mirror reflection in daylight. They and ε are means over polarisations. The film is free-standing and has that mean ε, and the sunlight is AM1.5G. The sphere is far smaller than the wavelength, and a value for a range is a mean over photon energy.", "r²SCAN+rVV10 misplaces the f levels of La, so the transitions from or to them are unreliable.", "The lowest plasmon is taken as the first energy at which ε₁ rises through zero with an ε₂ under 2, or under 5 if that zero is sharp. The strongest peak of energy loss can lie far higher."], "structure": {"cell": {"a": 9.276, "c": 22.585}, "sites": [["La", "6c", 0, 0, 0.251], ["La", "18h", 0.1642, 0.8358, 0.0814], ["Sn", "3a", 0, 0, 0], ["Bi", "9e", 0.5, 0, 0], ["Te", "3b", 0, 0, 0.5], ["Te", "9d", 0.5, 0, 0.5]], "relaxed_in": "r²SCAN+rVV10", "starting_structure": "a calculated one from the Alexandria database"}, "values": {"unscreened_plasma_energy_of_free_electrons_eV": 3.45, "polarisation_of_plasmon_and_onset": "none, as they are those of the mean ε", "lowest_plasmon_eV": 0.97, "interband_onset_eV": null, "width_of_clear_window_above_plasmon_eV": 0.08, "reflectance_percent": {"450 nm": 33, "550 nm": 34, "633 nm": 33, "650 nm": 33}, "permittivity_at_633_nm": {"ε1": 8.7, "ε2": 7.7}, "interband_ε2": {"0.5 eV": 1.2, "0.75 eV": 0.57, "1 eV": 0.72, "1.25 eV": 3.5, "1.5 eV": 5.9, "2 eV": 7.7, "3 eV": 9.3, "5 eV": 9.4}, "colour_CIELAB": {"L*": 65, "a*": -1, "b*": 0, "C*": 2}, "sunlight_absorbed_by_an_opaque_piece_percent": 64, "daylight_through_a_10_nm_film_percent": 43, "width_of_hyperbolic_range_eV": 0.0, "absorption_of_a_small_sphere_in_water_um2_per_um3": {"400 to 700 nm": 12, "700 to 1350 nm": 6.7}, "mean_interband_ε2_from_800_to_2500_nm": 2.2}, "ground_state": {"method": "r²SCAN+rVV10", "program": "dft", "energy_above_hull_meV_per_atom": 7, "magnetic_order": "none"}, "notes_on_the_results": {"notes": ["The free electrons' plasma energy is 3.45 eV (3.4 across c and 3.5 along c). With the transitions between bands, the lowest plasmon lies at 0.97 eV, where the mean ε₁ rises through zero and ε₂, with the free electrons' part, is 1.9. By axis, the lowest plasmons are: 0.96 eV across c and 0.99 eV along c.", "Up to 8 eV, the mean ε₂ of the transitions between bands has a local peak of 9.9 at 4.8 eV. It is already over 1 at 0.3 eV, the lowest energy that is looked at, so no onset is given. But it falls under 1 higher up. Counting only energies below 5 eV, it stays there longest from 0.55 eV, and that stretch ends at 1.05 eV. It stays under 1 from the plasmon up to 1.05 eV, which is a clear window of 0.08 eV, less than the transitions are smeared by.", "Between 0.5 and 5 eV, a small sphere of it in water absorbs with its most prominent peak at 0.89 eV, where its cross-section for each volume is 41 μm² per μm³ and ε is −3.8 + 2.0i for the polarisation that absorbs most. The sphere's plasmon needs ε₁ near −3.5 and a small ε₂.", "From 5.12 eV to 5.35 eV, ε₁ is negative for one polarisation and positive for another, and that is the widest of several such stretches. But to count as hyperbolic it has to be larger in size than ε₂ in both, and no such range is 0.05 eV wide. Within that stretch it comes nearest at 5.17 eV, where ε is 0.25 + 8.6i across c and −0.29 + 9.3i along c."]}, "run_times": {"this_property": ["r²SCAN+rVV10 single point with independent-particle optics (16 atoms, 5×5×5 k-mesh, 351 bands, k·p interpolation between the k-points): 2.0 min on 16 vCPUs (Intel Xeon)."]}}